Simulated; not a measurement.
{"formula": "Sr3GeO5", "space_group": "I4cm", "property": "refractive index and optical absorption", "method": {"name": "r²SCAN by independent particles, moved to HSE06's gap, without excitons, local fields, phonons or spin–orbit coupling", "program": "dft", "known_error": "In our tests on 54 crystals with direct gaps over 1.2 eV, it missed the refractive index measured below the gap by 3% on average, while Abbe numbers were about a quarter too high, and absorption near the edge was often only half the measured."}, "notes": ["The remaining notes are on the crystal's structure and ground state.", "The gap in r²SCAN is typically 20 to 30% too narrow, by our tests."], "caution": "The crystal's structure or ground state is in some doubt; see the notes after the results.", "values": {"refractive_index_at_long_wavelengths": 1.81, "electronic_permittivity": 3.28, "refractive_index_at_589_nm": 1.84, "refractive_index_at_589_nm_by_polarisation": {"across c": 1.83, "along c": 1.85}, "birefringence_at_long_wavelengths": 0.014, "birefringence_at_589_nm": 0.015, "abbe_number": 46, "onset_of_direct_absorption_at_1_per_μm_eV": 4.7, "onset_above_band_gap_eV": 0.25, "onset_of_direct_absorption_at_10_per_μm_eV": 6.55, "direct_absorption_at_589_nm_per_μm": 0, "efficiency_of_an_ideal_solar_cell_0.5_μm_thick_by_direct_absorption_percent": 0.0}, "structure": {"cell": {"a": 6.878, "c": 11.27}, "sites": [["Sr", "4a", 0, 0, 0], ["Sr", "8c", 0.1804, 0.6804, 0.2411], ["Ge", "4b", 0.5, 0, 0.4899], ["O", "4a", 0, 0, 0.2303], ["O", "8c", 0.1406, 0.6406, 0.5869], ["O", "8c", 0.1407, 0.6407, 0.8928]], "relaxed_in": "r²SCAN", "starting_structure": "a calculated one from the Materials Project"}, "ground_state": {"method": "r²SCAN", "program": "dft", "energy_above_hull_meV_per_atom": 24, "magnetic_order": "none"}, "notes_on_the_results": {"notes": ["Every transition is moved up by 0.97 eV, which makes the least direct gap 4.45 eV, as in HSE06. That is also its band gap.", "The transition across r²SCAN's least direct gap, at Γ, is weak: its Kane energy 2|p|²/m is 0.75 eV, as a mean over polarisations (1.1 across c and 0.00 along c). That is summed over the 2 transitions within about 0.03 eV of the lowest. The first transition at that point whose mean Kane energy is 1 eV or more lies 1.75 eV higher.", "Some polarisation reaches 1 per μm at 4.59 eV, and at 4.74 eV all of them do, a spread of 0.14 eV. By axis, it is first reached at 4.59 eV across c and 4.74 eV along c.", "Up to 11 eV, the mean ε₂, smoothed, has a peak of 6.0 at 8.7 eV.", "The onsets share the error of HSE06's gap. In our tests on crystals other than halides to which it gave 4 to 6 eV, HSE06 missed 14 measured band gaps by 0.4 eV on average, nearly always too narrow, and 28 edges of absorption by as much, either way.", "The remaining notes are on the crystal's structure and ground state.", "Another structure of this formula, one from the Materials Project in space group P4/ncc, lies 18 meV per atom below the crystal."]}, "run_times": {"this_property": ["HSE06 single point with band energies (18 atoms, 3×3×3 k-mesh, bands at 5 k-points): 24 s on 16 vCPUs (AMD EPYC).", "r²SCAN single point with independent-particle optics, 2 runs (18 atoms, 75 k-points): 21 s (1 k-point for the optics, 60 empty bands) and 4.7 min (87 empty bands) on 4 vCPUs (AMD EPYC).", "Together these used 27 vCPU-minutes."]}}